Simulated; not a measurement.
{"formula": "CeAuCd", "space_group": "P-62m", "property": "surface energy and work function", "of": {"face": "(1 0 -1 1)", "terminations": ["Cd, with Ce at 0.32 Å beneath it as cut", "Ce, with Cd at 0.57 Å beneath it as cut"]}, "method": {"name": "r²SCAN on a slab", "program": "dft", "known_error": "In our r²SCAN tests on four faces of Fe and Ni, work functions were 0.25 to 1.0 eV too low, and Fe's mean surface energy matched measurement; other magnets' are untested."}, "notes": ["The slab was started in the crystal's magnetic order, and no other was tried at the face.", "Its f electrons can settle in other orbitals than the crystal's, which isn't checked directly. In our tests that moved a metal's surface energy by about 0.1 J/m², and made an oxide's far too high.", "The surface stress is rough: in our test on one face of a metal, it went from 0.8 to 1.9 N/m with the mesh and the thickness.", "The moments are sizes, for each element's outermost atoms, however deep those lie. Each is within a sphere whose radius is about 0.4 of its atom's shortest bond, so a change in that bond at the face changes the value by that alone.", "The cut breaks 14.3 Ce–Cd (3.36 to 3.48 Å), 9.5 Ce–Au (3.15 Å), 6.3 Au–Cd (2.86 to 3.01 Å) and 3.2 Cd–Cd (3.47 Å) bonds per nm², for the two new faces together.", "The slab's two sides differ, so its energy and stress are their means, and any pair of numbers is in the order of the terminations.", "The slab is bare and stoichiometric. A learned potential (PET-OMat) chose its cut and starting positions, from which r²SCAN relaxed it, with its middle held. A reconstruction may have been missed, and no other thickness was tried.", "The values leave out spin–orbit coupling.", "The remaining notes are on the crystal's structure and ground state.", "r²SCAN leaves the 4f electron of trivalent Ce at the Fermi level, which can make an insulator a metal. A partly filled 4f shell has several states in r²SCAN, and a calculation can end in one that is up to 0.1 eV per atom above the lowest.", "r²SCAN can give a metal moments that are too large, or that the real one lacks, and can choose the wrong order."], "caution": "Some of these results are doubtful; see the notes after them.", "values": {"mean_surface_energy_J_per_m2": 0.97, "work_function_eV": [3.07, 2.78], "mean_tensile_surface_stress_averaged_over_directions_N_per_m": 0.7, "outer_atoms_move_out_from_slab_middle_A": [{"Cd": -0.18}, {"Ce": -0.23}], "moment_within_spheres_of_topmost_atoms_μB": [{"Ce": 1.22}, {"Ce": 1.22}], "their_moment_within_spheres_in_the_crystal_μB": [{"Ce": 1.05}, {"Ce": 1.05}]}, "structure": {"cell": {"a": 7.917, "c": 4.074}, "sites": [["Ce", "3f", 0.4085, 0, 0], ["Au", "1a", 0, 0, 0], ["Au", "2d", "1/3", "2/3", 0.5], ["Cd", "3g", 0.7467, 0, 0.5]], "relaxed_in": "r²SCAN", "starting_structure": "a measured one from the Crystallography Open Database", "slab": {"atoms": 27, "thickness_A": 10.5, "surface_cell": {"a": 7.92, "b": 8.9, "gamma": 63.6}}}, "ground_state": {"method": "r²SCAN", "program": "dft", "energy_above_hull_meV_per_atom": 0, "magnetic_order": "ferromagnetic", "kind_of_order_is_decided_in_this_method": false}, "notes_on_the_results": {"notes": ["Those differ slightly, which adds to the error of any difference between the runs, and can by itself fail a check.", "The remaining notes are on the crystal's structure and ground state.", "Learned potentials relaxed some other structures of this formula and put them higher, and DFT didn't calculate them, so one may still be lower.", "The magnetic order is undecided, since the lowest states are too close to rank with confidence.", "Spin–orbit coupling takes the ground state's density of states at the Fermi level from 0.85 to 1.56 per eV per atom. So large a change may come from a sharp peak, and is then unreliable."]}, "run_times": {"this_property": ["The learned potential PET-OMat, first guess at the structure, which DFT may not use (9 atoms): 13 s on 4 vCPUs (AMD EPYC).", "The learned potential PET-OMat, screening and relaxations of candidate slabs, 3 runs (at most 96 atoms): from 27 s (1 face) to 4.4 min (10 faces) on 16 vCPUs, summing to 5.7 min.", "r²SCAN relaxation in a fixed cell (27 atoms, 25 k-points, spin-polarised, cell with vacuum, 16 steps): 16 min on 16 vCPUs (AMD EPYC).", "r²SCAN single point (27 atoms, 49 k-points, spin-polarised, cell with vacuum): 13 min on 16 vCPUs (Intel Xeon).", "r²SCAN single point, with its SCF unconverged, 2 runs (spin-polarised): 14 min (27 atoms, 49 k-points, cell with vacuum) and 19 min (9 atoms, 931 k-points) on 16 vCPUs (AMD EPYC).", "r²SCAN single point (9 atoms, 931 k-points, spin-polarised): 23 min on 32 vCPUs (AMD EPYC).", "r²SCAN single point, 2 runs (spin-polarised): 5.6 min (9 atoms, 784 k-points) and 78 min (27 atoms, 49 k-points, cell with vacuum) on 16 vCPUs (AMD EPYC).", "r²SCAN relaxation in a fixed cell, with its SCF unconverged, 3 runs (25 k-points, spin-polarised, cell with vacuum): from 5.6 min (27 atoms) to 1.9 h (36 atoms) on 16 vCPUs (AMD EPYC), summing to 2.6 h.", "r²SCAN relaxation in a fixed cell, out of memory (36 atoms, 25 k-points, spin-polarised, cell with vacuum): 3 s on 32 vCPUs (AMD EPYC).", "r²SCAN relaxation in a fixed cell (27 atoms, 25 k-points, spin-polarised, cell with vacuum, 12 steps): 3.3 h on 16 vCPUs (AMD EPYC).", "Together these used 148 vCPU-hours.", "These runs were for 3 cuts of its faces together."]}}